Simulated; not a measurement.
{"formula": "AgZrO(PO4)", "space_group": "C2/c", "property": "electronic permittivity and Born charges", "method": {"name": "HSE06 perturbation theory, with the ions held, on the structure from r²SCAN", "program": "dft", "known_error": "In our tests of HSE06 on 19 crystals without moments, the electronic permittivity was typically 2% from the measured one, and at worst 35% too low."}, "notes": ["The indices and the reflectance, at normal incidence, hold well below the gap and above the vibrations, and the polarisability is by Clausius and Mossotti's relation. A single permittivity is a mean over directions, and the single index and the reflectance follow from the mean electronic permittivity. The principal indices are listed lowest first, and the birefringence is their spread.", "Tensors have x along a and y in the plane of a and b, and a Born tensor is that of the atom at its site's listed position, with a row for each direction of the field. An element's sites are numbered in the structure's order.", "The structure's stability wasn't tested in HSE06.", "The remaining notes are on the crystal's structure and ground state.", "r²SCAN puts Cu's and Ag's filled d levels too high, so such a compound's gap is typically 0.8 to 1.5 eV too narrow, and can close."], "values": {"electronic_permittivity": 3.43, "refractive_index": 1.85, "principal_refractive_indices": [1.786, 1.852, 1.914], "birefringence": 0.127, "reflectance_below_the_gap": 0.089, "electronic_polarisability_Å3_per_formula_unit": 11.4, "electronic_permittivity_tensor": [[3.28, 0, -0.18], [0, 3.43, 0], [-0.18, 0, 3.58]], "born_charges_e": [{"site": "Ag", "mean": 1.26, "tensor": [[1.15, 0, 0.03], [0, 1.56, 0], [0.06, 0, 1.06]]}, {"site": "Zr", "mean": 5.8, "tensor": [[5.38, 0.15, -1.01], [0.28, 5.09, 0.36], [-0.45, 0.69, 6.92]]}, {"site": "P", "mean": 4.13, "tensor": [[3.99, 0, 0.38], [0, 4.59, 0], [-0.38, 0, 3.82]]}, {"site": "O1", "mean": -2.75, "tensor": [[-1.94, 0, 1.64], [0, -1.89, 0], [1.57, 0, -4.4]]}, {"site": "O2", "mean": -2.1, "tensor": [[-1.76, 0.54, 0.45], [0.44, -2.6, -0.88], [0.47, -0.86, -1.95]]}, {"site": "O3", "mean": -2.12, "tensor": [[-2.53, -0.68, -0.97], [-0.77, -2.07, -0.55], [-0.87, -0.47, -1.75]]}]}, "structure": {"cell": {"a": 7.148, "b": 8.741, "c": 7.641, "beta": 116.9}, "sites": [["Ag", "4e", 0, 0.3264, 0.25], ["Zr", "4a", 0, 0, 0], ["P", "4e", 0, 0.6748, 0.25], ["O", "4e", 0, 0.0749, 0.25], ["O", "8f", 0.0736, 0.224, 0.6281], ["O", "8f", 0.1792, 0.4317, 0.8863]], "relaxed_in": "r²SCAN", "starting_structure": "a calculated one from the Alexandria database"}, "ground_state": {"method": "r²SCAN", "program": "dft", "energy_above_hull_meV_per_atom": 39, "magnetic_order": "none"}, "run_times": {"this_property": ["HSE06 single point (16 atoms, 16 k-points): 20 s on 16 vCPUs (Intel Xeon).", "HSE06 DFPT permittivity and Born charges with their ground state (16 atoms, 16 k-points, further k-points of its own for the field's response): 36 s on 16 vCPUs (AMD EPYC).", "Together these used 15 vCPU-minutes."]}}